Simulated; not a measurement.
{"formula": "NaSb", "space_group": "P2_1/c", "property": "an insulator's band gap by Slater's half-occupation idea, a semilocal stand-in for GW", "method": {"name": "the DFT-1/2 method, starting from the crystal as relaxed in r²SCAN+rVV10", "program": "VASP 6.6.1; Quantum ESPRESSO 7.5 for the free atoms' tabulated potentials", "run_in": "PBEsol-1/2", "in_general": "Ferreira, Marques and Teles's method (2008) adds to PBEsol the change in an atom's potential on losing half an electron, cut off to give the widest gap. It is self-consistent, without spin–orbit coupling. Against Tran and Blaha's measured gaps (2017), ours average 0.3 eV too wide for 32 semiconductors (at worst 1.0), and too narrow for five wide-gap oxides (0.5), seven wide-gap halides (1.0), and copper(I) oxide and halides (0.9). Quantum ESPRESSO's atomic code gives that change in the potential, and VASP the levels. Our own scripts trim the change, add it to the PAW data, choose the shells and radii, and find the band edges.", "caveats": ["Its base functional and its rule for d shells were kept here partly because the alternatives overshot measured gaps further, and this crystal may have been among those compared."]}, "caution": "Some of these results are doubtful; see the notes after them.", "structure": {"cell": {"a": 6.731, "b": 6.299, "c": 12.37, "beta": 117.12}, "sites": [["Na", "4e", 0.23, 0.0999, 0.3263], ["Na", "4e", 0.233, 0.6625, 0.5404], ["Sb", "4e", 0.2911, 0.1617, 0.6036], ["Sb", "4e", 0.3049, 0.598, 0.2966]], "relaxed_in": "r²SCAN+rVV10", "starting_structure": "a measured one from the Crystallography Open Database"}, "values": {"band_gap_in_PBEsol-1/2_in_eV": 0.62, "excess_of_the_least_direct_gap_over_the_band_gap_in_PBEsol-1/2_in_eV": 0.15}, "notes_on_the_results": {"notes": ["Band gap in PBEsol-1/2, by VASP, on the structure that r²SCAN+rVV10 gave: 0.62 eV, indirect, from a point near k = (0.5, 0.36, 0.01) to a point near k = (0.27, 0, −0.07). The least direct gap is 0.76 eV, at a point near k = (0.27, 0, 0.02). Here k is in the reciprocal axes of the conventional cell.", "In plain PBEsol, the valence top's projection on the atoms' orbitals is 96% Sb p. A quarter of an electron was taken from Sb 5p, since its atoms are bonded to corrected atoms and share the hole with them.", "The radius was scanned on a coarser k-mesh, where plain PBEsol gives a gap of 0.37 eV. With Sb 5p's potential cut off at 1.91, 2.23 and 2.61 Å, the gap is 0.57, 0.62 and 0.56 eV, so 2.22 Å was taken, at the peak of a curve through those.", "With the correction, the projection is 96% Sb p at the valence top, and 55% Sb p and 27% Sb s at the conduction bottom. Both edges have much Sb p in them. The correction lowers all of a shell's orbitals alike, so the method is unreliable for such a gap.", "Band gap in r²SCAN+rVV10 itself, by our DFT code in the ground state: 0.69 eV, indirect, from a point near k = (0.45, 0.39, 0.03) to a point near k = (0.26, 0, −0.06)."], "on_the_method": {"caveats": ["With the correction, the projection is 96% Sb p at the valence top, and 55% Sb p and 27% Sb s at the conduction bottom. Both edges have much Sb p in them. The correction lowers all of a shell's orbitals alike, so the method is unreliable for such a gap."]}}, "run_times": {"this_calculation": ["VASP, PBEsol-1/2 ground state and band-edge search, with the coarser runs that choose the correction (16 atoms, 48 k-points): 22 min on 16 vCPUs (AMD EPYC)."]}}